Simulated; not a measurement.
{"formula": "Tl4TeSe4", "space_group": "C2/m", "property": "electric field gradients and quadrupole couplings", "method": {"name": "r²SCAN+rVV10", "program": "dft", "known_error": "These runs use's own PAW data, which differ from the ground state's."}, "notes": ["The gradients are for atoms at rest. Vzz is the tensor's principal value of largest size. A site's number counts its element's sites in the structure's order.", "Spin–orbit coupling is left out, which can move the gradients at and beside Tl and Te. In our tests it moved some heavy elements' by next to nothing, and Bi's in Bi₂Se₃ by over half.", "We haven't compared a gradient at Tl1 and Tl2 with measurement, so the known error doesn't cover it."], "caution": "Some of these results are doubtful; see the notes after them.", "structure": {"cell": {"a": 13.799, "b": 4.157, "c": 10.702, "beta": 121.57}, "sites": [["Tl", "4i", 0.1774, 0, 0.7515], ["Tl", "4i", 0.4197, 0, 0.6011], ["Te", "2a", 0, 0, 0], ["Se", "4i", 0.1777, 0, 0.2943], ["Se", "4i", 0.3884, 0, 0.0575]], "relaxed_in": "r²SCAN+rVV10", "starting_structure": "a calculated one from the Alexandria database"}, "values": {"sites": {"Tl1": {"Vzz_1e21_V_per_m2": -10.3, "asymmetry": 0.21}, "Tl2": {"Vzz_1e21_V_per_m2": -11.8, "asymmetry": 0.57}, "Te": {"Vzz_1e21_V_per_m2": 5.34, "asymmetry": 0.08}, "Se1": {"Vzz_1e21_V_per_m2": 18.6, "asymmetry": 0.23, "Vzz_axis": "towards a neighbouring Te"}, "Se2": {"Vzz_1e21_V_per_m2": -20.1, "asymmetry": 0.34, "Vzz_axis": "towards a neighbouring Tl"}}}, "ground_state": {"method": "r²SCAN+rVV10", "program": "dft", "energy_above_hull_meV_per_atom": 0, "magnetic_order": "none"}, "notes_on_the_results": {"notes": ["By Löwdin's projections in the DFT code, Se1's p orbital along the axis of Vzz holds 1.37 electrons, and the two across it 1.55 each on average; Se2's p orbital along the axis of Vzz holds 1.60 electrons, and the two across it 1.41 each on average. These counts move charge from anions to cations, so they compare only between sites with like neighbours, and to about 0.03 electron. In our tests an imbalance of under 0.2 electron followed the gradient poorly.", "At Tl1, Tl2 and Te, a coarser mesh of k-points may change the gradient by up to a quarter, or by 0.04 × 10²¹ V/m² where it is small.", "The remaining notes are on the crystal's structure and ground state.", "The ground state's bands, in r²SCAN+rVV10, touch or overlap only slightly, and that functional can close a real gap."]}, "run_times": {"this_property": ["r²SCAN+rVV10 single point with electric field gradients (9 atoms, 1,600 k-points): 34 s on 16 vCPUs (Intel Xeon).", "r²SCAN+rVV10 single point with electric field gradients on a coarser k-mesh as a check (9 atoms, 800 k-points): 93 s on 4 vCPUs (Intel Xeon).", "r²SCAN+rVV10 single point (9 atoms, 144 k-points): 57 s on 4 vCPUs (Intel Xeon).", "Together these used 19 vCPU-minutes."]}}